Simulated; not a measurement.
{"formula": "SrMn3(PO4)3", "space_group": "Imma", "property": "a calculation that gave no result", "of": {"calculation": "the electrons' response", "settings": {"functional": "hse06"}}, "method": {"name": "the electrons' response in HSE06, for the crystal as relaxed in r²SCAN+U (U = 1.7 eV on Mn)", "program": "dft"}, "notes": ["The remaining notes are on the crystal's structure and ground state.", "In our tests on oxides of divalent Mn or Ni, the gap in r²SCAN with a U was mostly too narrow, by up to 1.8 eV.", "r²SCAN+U can choose the wrong magnetic order, or give one to a crystal that really has none."], "structure": {"cell": {"a": 10.303, "b": 13.914, "c": 6.633}, "sites": [["Sr", "4e", 0, 0.25, 0.3948], ["Mn", "4a", 0, 0, 0], ["Mn", "8g", 0.25, 0.6323, 0.25], ["P", "4e", 0, 0.25, 0.9087], ["P", "8g", 0.25, 0.0734, 0.25], ["O", "8h", 0, 0.1604, 0.0411], ["O", "8i", 0.1173, 0.25, 0.7614], ["O", "16j", 0.1387, -0.0006, 0.1983], ["O", "16j", 0.2053, 0.1338, 0.4279]], "relaxed_in": "r²SCAN+U (U = 1.7 eV on Mn)", "starting_structure": "a measured one from the Crystallography Open Database"}, "ground_state": {"method": "r²SCAN+U", "program": "dft", "energy_above_hull_meV_per_atom": 0, "magnetic_order": "antiferromagnetic"}, "notes_on_the_results": {"notes": ["It was stopped before it finished."]}, "run_times": {"this_calculation": ["HSE06 single point, unfinished (76 atoms, 12 k-points, spin-polarised): 20 h on 16 vCPUs (AMD EPYC)."]}}